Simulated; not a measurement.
{"formula": "Ag3RuF7", "space_group": "Cm", "property": "magnetic ground state among collinear orders", "method": {"name": "r²SCAN", "program": "dft", "known_error": "On insulators without a U in our tests, it told rightly whether a magnet has a net moment or is an antiferromagnet in 124 of 135, missed measured ordered moments by 0.4 μB on average, and gave an order to 9 of 22 that really have none. Its competing phases and elements may have used any of our builds. Put on one zero, their energies agreed within 0.13 meV per atom in nine of ten, but about one magnetic run in fifty ended in another state."}, "notes": ["r²SCAN puts Cu's and Ag's filled d levels too high, so such a compound's gap is typically 1 to 2 eV too narrow, and can close."], "values": {"magnetic_order": "none", "kind_of_order_is_decided_in_this_method": true, "net_moment_μB_per_formula_unit": 0.0}, "structure": {"cell": {"a": 7.731, "b": 7.372, "c": 6.245, "beta": 121.63}, "sites": [["Ag", "2a", 0, 0, 0], ["Ag", "4b", 0.002, 0.2347, 0.4359], ["Ru", "2a", 0.4604, 0, 0.923], ["F", "2a", 0.1583, 0, 0.7362], ["F", "2a", 0.3723, 0, 0.1783], ["F", "2a", 0.6384, 0, 0.7887], ["F", "4b", 0.1398, 0.3135, 0.1646], ["F", "4b", 0.3644, 0.2241, 0.7075]], "relaxed_in": "r²SCAN", "starting_structure": "a calculated one from the Alexandria database"}, "ground_state": {"method": "r²SCAN", "program": "dft", "energy_above_hull_meV_per_atom": 74}, "notes_on_the_results": {"notes": ["No lower state came from starting with parallel or opposed spins."]}}